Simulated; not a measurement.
{"formula": "NiSO4", "space_group": "Cmcm", "property": "an error bar on a formation energy", "method": {"name": "BEEF-vdW's ensemble, starting from the crystal as relaxed in r²SCAN+U (U = 2.4 eV on Ni)", "program": "VASP 6.6.1", "settings": {"compare": "elements"}, "run_in": "BEEF-vdW", "as_run": ["Energies in BEEF-vdW, by VASP. Each spread is one standard deviation over its ensemble of functionals, with the structures and densities held.", "The crystal was relaxed again in BEEF-vdW, from its ground state's magnetic order, and its volume grew by 5.1%."], "by_quantity": ["formation energy: BEEF-vdW, with its ensemble's spread"], "in_general": "The crystal, its elements and competing phases are relaxed in BEEF-vdW, which has an ensemble of variants (Wellendorff et al., 2012). All variants are GGAs with the same dispersion, so their spread misses shared errors. Of our 124 nonmagnetic compounds, 65% had a measured enthalpy within one spread. BEEF-vdW's formation enthalpies averaged 0.18 eV per atom too shallow for insulators, 0.12 for carbides, nitrides and borides, and about right for intermetallics. VASP gives the energies, their parts, forces and stresses, and ASE makes the ensemble's members from the parts. Our own scripts step the structures to their minima, take differences between phases, and work out the members' spread and shares."}, "notes": ["Energies in BEEF-vdW, by VASP. Each spread is one standard deviation over its ensemble of functionals, with the structures and densities held.", "It wasn't set against any competing phase.", "BEEF-vdW is run without the Hubbard U that the ground state had on Ni, so a partly filled shell's gap may shrink or close.", "All the ensemble's functionals are GGAs, so its spread leaves out what a U or exact exchange would do to d or f electrons with moments. Our 124 test compounds had no moments."], "values": {"formation_energy_in_BEEF-vdW_in_eV_per_atom": -1.097, "spread_of_the_formation_energy_over_BEEF-vdW's_ensemble_in_eV_per_atom": 0.147}, "structure": {"cell": {"a": 5.17, "b": 7.864, "c": 6.323}, "sites": [["Ni", "4a", 0, 0, 0], ["S", "4c", 0, 0.3516, 0.25], ["O", "8f", 0, 0.2516, 0.0564], ["O", "8g", 0.2352, 0.4649, 0.25]], "relaxed_in": "r²SCAN+U (U = 2.4 eV on Ni)", "starting_structure": "a measured one from the Crystallography Open Database"}, "notes_on_the_results": {"notes": ["The crystal was relaxed again in BEEF-vdW, from its ground state's magnetic order, and its volume grew by 5.1%.", "Formation energy: −1.097 eV per atom, with a spread of 0.147, from ferromagnetic fcc Ni (space group Fm-3m), orthorhombic S₈ (space group Fddd) and O₂ molecules."], "on_the_method": {"uncertainty_of_the_calculation": {"formation energy": "0.15 eV per atom"}}}, "run_times": {"this_calculation": ["VASP, BEEF-vdW single point, 2 runs (24 atoms, spin-polarised): 2.5 min (24 k-points, light settings) and 2.7 min (72 k-points) on 32 vCPUs.", "The learned potential PET-OMat, finite-difference Hessian to precondition DFT's relaxation (24 atoms): 10 s on 4 vCPUs (AMD EPYC).", "VASP, BEEF-vdW relaxation (24 atoms, 24 k-points, spin-polarised, 3 steps): 6.0 min on 32 vCPUs (AMD EPYC).", "VASP, BEEF-vdW single point with its error ensemble, 2 runs: 2.8 min (32 atoms, 32 k-points) and 4.7 min (24 atoms, 72 k-points, spin-polarised) on 32 vCPUs (AMD EPYC).", "VASP, BEEF-vdW single point with its error ensemble, 2 runs (spin-polarised): 40 s (1 atom, 21×21×21 k-mesh) and 4.4 min (2 atoms, 1 k-point) on 16 vCPUs (AMD EPYC).", "Together these used 11 vCPU-hours."]}}